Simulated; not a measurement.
{"formula": "Sr2AgCuS2F2", "space_group": "P-4m2", "property": "effective masses", "method": {"name": "r²SCAN without spin–orbit coupling or phonons, as the bare bands' conductivity masses, averaged over each edge's carriers at 300 K", "program": "The DFT code and BoltzTraP2 26.3.1", "known_error": "In our tests against HSE06 with spin–orbit coupling, r²SCAN's mean masses were 8% off for the electrons of 12 semiconductors and 13% off for the holes of nine, which were mostly too light."}, "notes": ["A carrier's mass is the harmonic mean over directions.", "The distance to the next band is the least at one k-point, among the states within 0.1 eV of the edge.", "Spin–orbit coupling splits a degenerate valence top, and can make the holes' density-of-states mass lighter.", "Values are capped at 50 mₑ. A heavier mass is only rough, and the interpolation's noise can make it far too light.", "The remaining notes are on the crystal's structure and ground state.", "r²SCAN puts Cu's and Ag's filled d levels too high, so such a compound's gap is typically 0.6 to 1.1 eV too narrow, and can close."], "structure": {"cell": {"a": 4.007, "c": 8.908}, "sites": [["Ag", "1a", 0, 0, 0], ["Sr", "2g", 0, 0.5, 0.3386], ["Cu", "1b", 0.5, 0.5, 0], ["S", "2g", 0, 0.5, 0.8206], ["F", "1c", 0.5, 0.5, 0.5], ["F", "1d", 0, 0, 0.5]], "relaxed_in": "r²SCAN", "starting_structure": "a calculated one from the Open Quantum Materials Database"}, "values": {"electron_mass_mₑ": 0.4, "electron_masses_by_direction_mₑ": {"in the ab plane": 0.35, "along c": 0.52}, "electron_density_of_states_mass_mₑ": 0.39, "effective_density_of_conduction_states_at_300_K_per_cm3": 6e+18, "conduction_bottom_at": "Γ", "distance_to_the_next_conduction_band_eV": 1.65, "hole_mass_mₑ": 1.5, "hole_masses_by_direction_mₑ": {"in the ab plane": 0.99, "along c": "over 50"}, "hole_density_of_states_mass_mₑ": 4.6, "effective_density_of_valence_states_at_300_K_per_cm3": 2.5e+20, "valence_top_at": "Γ", "distance_to_the_next_valence_band_eV": 0.0}, "ground_state": {"method": "r²SCAN", "program": "dft", "energy_above_hull_meV_per_atom": 34, "magnetic_order": "none"}, "notes_on_the_results": {"notes": ["Holes, whose edge lies at Γ: 0.99 mₑ in the ab plane and 110 along c, with a harmonic mean of 1.48. Their density-of-states mass, with all bands and valleys, is 4.57 mₑ. Two bands meet at the edge."]}, "run_times": {"this_property": ["r²SCAN single point with band energies, 4 runs (8 atoms, 64 k-points): from 8 s (bands at 1 k-point) to 35 s (bands at 135 k-points) on 4 vCPUs (AMD EPYC), summing to 72 s.", "r²SCAN single point with band energies, 3 runs (8 atoms, 64 k-points): from 9 s (bands at 212 k-points) to 17 s (bands at 320 k-points) on 16 vCPUs (AMD EPYC), summing to 38 s.", "BoltzTraP2, band interpolation and Boltzmann transport (8 atoms, 3 bands, 469 irreducible k-points): 15 s on 4 vCPUs (Intel Xeon).", "Together these used 16 vCPU-minutes."]}}